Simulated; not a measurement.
{"formula": "V7Cr", "space_group": "I4/mmm", "property": "a calculation that gave no result", "of": {"calculation": "the spins' linear response", "settings": {"transition": "Néel", "functional": "r2SCAN"}}, "method": {"name": "the spins' linear response, for the crystal as relaxed in r²SCAN", "program": "dft"}, "notes": ["The remaining notes are on the crystal's structure and ground state.", "r²SCAN puts the magnetic metals Cr, Fe and Co too low in energy beside many of their compounds, so one that has been made can seem unstable, most of all where that element is among its competing phases."], "caution": "The crystal's structure or ground state is in some doubt; see the notes after the results.", "structure": {"cell": {"a": 4.186, "c": 11.874}, "sites": [["V", "2a", 0, 0, 0], ["V", "4e", 0, 0, 0.2489], ["V", "8g", 0, 0.5, 0.1218], ["Cr", "2b", 0, 0, 0.5]], "relaxed_in": "r²SCAN", "starting_structure": "a calculated one from the Alexandria database"}, "ground_state": {"method": "r²SCAN", "program": "dft", "energy_above_hull_meV_per_atom": 17, "magnetic_order": "antiferromagnetic", "kind_of_order_is_decided_in_this_method": false}, "notes_on_the_results": {"notes": ["The calculation in r²SCAN gave no ordering temperature. The response couldn't be completed, as happens where a moment dies on the finer mesh or the state is unstable, so there are no values.", "The remaining notes are on the crystal's structure and ground state.", "The magnetic order is undecided, since the lowest states are too close to rank with confidence. DFT often gives a metal weak moments that the real one lacks, so this one's may not be real."]}, "run_times": {"this_calculation": ["r²SCAN single point (8 atoms, 147 k-points, spin-polarised, light settings): 11 s on 4 vCPUs (AMD EPYC).", "r²SCAN single point with exchange couplings, stopped by an error (8 atoms, 864 k-points, spin-polarised): 2.7 min on 16 vCPUs (AMD EPYC).", "Together these used 44 vCPU-minutes."]}}